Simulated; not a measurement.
{"formula": "CuC10O2N2H8S2", "space_group": "P-1", "property": "Bader charges", "method": {"name": "r²SCAN+rVV10, with Bader's analysis of the density", "program": "our DFT code", "known_error": "In our tests on over 100 crystals, our DFT code's and VASP's mean charges of an element differed by 0.01 e in the median, and by about 0.3 e at most, in perchlorates, where our DFT code's match a calculation with all the electrons."}, "notes": ["Sites are numbered by element in the order of the structure's list, and are given only where an element's atoms differ by 0.05 e or more.", "A Bader charge is not an oxidation state: in a salt it's usually smaller, and in an alloy it also counts how the atoms share the space.", "Our own script averages the atoms' charges, and gives any maximum of the density on a bond between two like atoms of a non-metal or metalloid to those atoms.", "The remaining notes are on the crystal's structure and ground state.", "Without a U, the gap in r²SCAN+rVV10 of a compound with moments on an open d shell can be several times too narrow.", "r²SCAN+rVV10 can choose the wrong magnetic order, or give one to a crystal that really has none."], "caution": "The crystal's structure or ground state is in some doubt; see the notes after the results.", "values": {"mean_charges_e": {"N": -0.74, "H": 0.1, "Cu": 0.95, "C": 0.13, "O": -0.65, "S": -0.11}, "charges_of_unlike_sites_e": {"H1": 0.07, "H2": 0.08, "H3": 0.16, "H4": 0.1, "C1": -0.02, "C2": 0.01, "C3": 0.41, "C4": 0.02, "C5": 0.2}, "mean_basin_volumes_Å3": {"N": 9.2, "H": 6.1, "Cu": 12.0, "C": 10.2, "O": 14.0, "S": 27.3}}, "structure": {"cell": {"a": 4.015, "b": 7.508, "c": 8.86, "alpha": 82.53, "beta": 87.98, "gamma": 86.46}, "sites": [["N", "2i", 0.3053, 0.7283, 0.8452], ["H", "2i", 0.0872, 0.3619, 0.4821], ["H", "2i", 0.2518, 0.0508, 0.4365], ["H", "2i", 0.2746, 0.4557, 0.9035], ["H", "2i", 0.3207, 0.6205, 0.3033], ["Cu", "1a", 0, 0, 0], ["C", "2i", 0.2588, 0.3384, 0.3888], ["C", "2i", 0.3503, 0.1643, 0.3649], ["C", "2i", 0.394, 0.5562, 0.8244], ["C", "2i", 0.3867, 0.481, 0.2916], ["C", "2i", 0.4273, 0.8723, 0.754], ["O", "2i", 0.0879, 0.7542, 0.9587], ["S", "2i", 0.3007, 0.0854, 0.7893]], "relaxed_in": "r²SCAN+rVV10", "starting_structure": "a measured one from the Crystallography Open Database"}, "ground_state": {"method": "r²SCAN+rVV10", "program": "our DFT code", "energy_above_hull_meV_per_atom": 350, "magnetic_order": "ferromagnetic", "kind_of_order_is_decided_in_this_method": false}, "notes_on_the_results": {"notes": ["The remaining notes are on the crystal's structure and ground state.", "The magnetic order is undecided, since the lowest states are too close to rank with confidence.", "The gap depends on the order: in r²SCAN+rVV10 and on the same k-points, another state, with opposed spins and no net moment, has a gap that is 0.07 eV wider."]}, "run_times": {"this_property": ["Our DFT code, r²SCAN+rVV10 single point with Bader charges (25 atoms, 160 k-points, spin-polarised): 62 s on 16 vCPUs (Intel Xeon)."]}}